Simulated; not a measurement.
{"formula": "MgInSn6", "space_group": "P4/mmm", "property": "relaxed structure and formation energy", "method": {"name": "r²SCAN", "program": "dft", "known_error": "On alloys and other crystals with few anions or none in our tests, it missed measured formation enthalpies by 0.05 eV per atom and volumes by 1.5% on average. Its competing phases and elements may have used any of our builds. Put on one zero, their energies agreed within 0.13 meV per atom in nine of ten, but about one magnetic run in fifty ended in another state."}, "notes": ["A learned potential took the relaxation's first steps, and DFT finished it. No distortion of lower symmetry was looked for, except any that an order of spins or orbitals brings, so the crystal may be unstable against one.", "The values with spin–orbit coupling rest on a further run, with no atom moved. All the others leave it out.", "The hull is built from a list of measured and predicted phases of these elements, in the same method. Most of those were relaxed by a learned potential and then loosely by DFT, which in a few left the potential's cell as it was.", "The states at the Fermi level are averaged over about 0.1 eV.", "A label such as Sn1 counts that element's sites, in the structure's order.", "The formation energy is relative to hcp Mg, tetragonal In and grey Sn.", "Our list of phases has no other structure of this formula, so none was compared.", "r²SCAN puts grey tin, the reference for Sn, about 0.1 eV per atom too far below white tin, the metal (against the real difference in Mehl et al., arXiv:2010.07168). So a metal's formation energy can be about 0.1 eV too high for each Sn atom, as our fit to measured intermetallics also finds, with a wide scatter. That changes its energy above the hull only where elemental Sn is a competing phase."], "structure": {"cell": {"a": 4.548, "c": 10.174}, "sites": [["Mg", "1a", 0, 0, 0], ["In", "1b", 0, 0, 0.5], ["Sn", "1c", 0.5, 0.5, 0], ["Sn", "1d", 0.5, 0.5, 0.5], ["Sn", "4i", 0, 0.5, 0.2393]], "relaxed_in": "r²SCAN", "before_relaxation": {"source": "a calculated one from the Alexandria database", "space_group": "P4/mmm", "cell": {"a": 4.62, "c": 10.037}, "sites": [["Mg", "1a", 0, 0, 0], ["In", "1b", 0, 0, 0.5], ["Sn", "1c", 0.5, 0.5, 0], ["Sn", "1d", 0.5, 0.5, 0.5], ["Sn", "4i", 0, 0.5, 0.2401]]}}, "values": {"formation_energy_eV_per_atom": 0.135, "energy_above_hull_meV_per_atom": 183, "cohesive_energy_eV_per_atom": 2.82, "band_gap_eV": 0.0, "states_at_fermi_level_per_eV_per_atom": 0.51, "unenhanced_sommerfeld_coefficient_mJ_per_K2_per_mol_of_atoms": 1.2, "density_g_per_cm3": 6.72, "volume_Å3_per_atom": 26.31, "magnetic_order": "none", "formation_energy_with_spin_orbit_eV_per_atom": 0.139, "band_gap_with_spin_orbit_eV": 0.0, "states_at_fermi_level_with_spin_orbit_per_eV_per_atom": 0.51, "dimensions_of_bonding": 3, "is_polar": false, "nearest_neighbours_Å": {"In–Sn": 3.22, "Mg–Sn": 3.22, "Sn–Sn": 3.22}, "neighbours": {"Mg": "12 Sn (4 at 3.22 and 8 at 3.33 Å) [cuboctahedron]", "In": "12 Sn (4 at 3.22 and 8 at 3.49 Å) [cuboctahedron]", "Sn1": "4 Mg at 3.22 Å and 8 Sn at 3.33 Å [cuboctahedron]", "Sn2": "4 In at 3.22 Å and 8 Sn at 3.49 Å [cuboctahedron]", "Sn3": "8 Sn (4 at 3.22, 2 at 3.33 and 2 at 3.49 Å), 2 Mg at 3.33 Å and 2 In at 3.49 Å"}, "lowest_mixture_of_other_formulas": [{"formula": "Sn", "share_of_atoms": 0.688}, {"formula": "Mg2Sn", "space_group": "Fm-3m", "share_of_atoms": 0.188, "formation_energy_eV_per_atom": -0.26, "structure_is_from": "the Materials Project"}, {"formula": "In", "share_of_atoms": 0.125}], "energy_above_that_mixture_meV_per_atom": 183}, "notes_on_the_results": {"notes": ["No moments survive from a start with parallel spins."]}, "run_times": {"relaxation_and_ground_state": ["The learned potential PET-MAD, first guess at the structure, which DFT may not use (8 atoms): 13 s on 4 vCPUs (AMD EPYC).", "r²SCAN single point, 3 runs (8 atoms): from 8 s (144 k-points, light settings) to 13 s (144 k-points, spin-polarised, light settings) on 4 vCPUs (AMD EPYC), summing to 31 s.", "r²SCAN relaxation (8 atoms, 192 k-points, 7 steps): 22 s on 4 vCPUs (AMD EPYC).", "r²SCAN relaxation (8 atoms, 432 k-points, 6 steps): 13 s on 16 vCPUs (AMD EPYC).", "r²SCAN single point with band energies (8 atoms, 216 k-points, bands at 121 k-points): 10 s on 16 vCPUs (AMD EPYC).", "r²SCAN single point with density of states (8 atoms, 147 k-points, 1,176-point k-mesh for the density of states): 16 s on 4 vCPUs (AMD EPYC).", "r²SCAN+SOC single point with density of states (8 atoms, 147 k-points, 1,176-point k-mesh for the density of states): 16 s on 16 vCPUs (AMD EPYC).", "Together these used 16 vCPU-minutes."]}}